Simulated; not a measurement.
{"film": "amorphous In–Ga–Zn oxide (In:Ga:Zn = 3:1:1)", "defect": "one H in an oxygen vacancy", "method": "Plane-wave PAW DFT in VASP 6.6.1, with the potentials In_d, Ga_d_GW, Zn, O and H, at 450 eV, in a periodic amorphous cell of about 72 metal atoms, made self-consistent at the one k-point (¼, ¼, ¼). Each run begins with a rough one in PBEsol, which in a charged cell gives a BRMIX warning, as it starts from neutral atoms. Every run is a single point at a structure that r²SCAN relaxed in our DFT code, in a cell that a learned potential had quenched. A defect's structure is a minimum from a search about one site. It needn't be the lowest there, nor its charge the stable one. The cell has one defect for about 100 O, and a uniform background cancels any charge. Its O are matched to the perfect film's by the least movement, which also names any vacant site, and a distance from the defect is from the nearest of that site and its H. r²SCAN and LAK are meta-GGAs, and HSE06 is a screened hybrid. A shift is a core electron's binding energy, as XPS sees it, less its element's mean in the perfect cell. An initial-state shift has no hole, and is that of the depth of r²SCAN's 1s level, for the metals too. A shift with the hole comes from the cost in total energy of taking an electron from one atom's O 1s, In 3d, Ga 2p or Zn 2p shell and out of the cell, while the valence electrons relax, without spin, and the atoms and the other core electrons are held. That cost less the 1s level's depth is set against its mean over eight O, or two atoms of that metal, drawn at random from the perfect cell, and the difference is added to the initial-state shift. A defect's cell is aligned with the perfect one on the levels of the half of the atoms that lie furthest from the defect. The atoms described are any hydroxyl's O, the nearest metal to any H on metal and, where electrons are trapped, the nearby metal or pair of metals whose spheres gain most s electrons in r²SCAN. Beside an H, those must also match the metals that hold the electrons in our DFT code. If that leaves no O or no metal, the most changed one is added, which is that within 4 Å whose 1s level the defect moves most, up or down. In, Ga and Zn count as bonded to O within 2.65, 2.35 and 2.5 Å, and to H within 2.45, 2.2 and 2.25, and H to O within 1.3.", "film's_making": "The film is modelled by 8 cubic, periodic and stoichiometric cells of 168 atoms, with no surface and no hydrogen of their own. A learned potential cooled each from a melt, at 10 K/ps from 1,900 to 700 K, at no pressure. r²SCAN relaxed the cells to zero pressure, though a cube keeps a shear stress of about 1 GPa, and aged them: it put a vacancy (neutral, and +2) or a proton at each O, or a hydride beside each metal atom, relaxed, undid that and relaxed again, and kept any form that was over 0.04 eV lower with no O–O or metal–metal bond. A wider search can still find lower ones. A sputtered or ALD film isn't made so, and its structure may differ.", "known_errors": "An initial-state shift can have the wrong sign beside a defect: in our first 450 or so defects, r²SCAN's hole added 0.4 to 1.0 eV at a hydroxyl, and took 0.3 to 1.0 eV from a metal with trapped electrons, 0.2 ± 0.1 from a hydride's metal and 0.1 ± 0.2 from an O beside a vacancy. Beside a charged defect that was alone, with no free carriers, the shifts would be roughly 0.2 eV higher for each positive charge and lower for each negative one, which can be 100% of them, and that isn't added. The few drawn atoms leave the zero of the shifts with a hole unsure by about 0.04 eV, or 8% of a shift of 0.5 eV. In five defects' cells, a cutoff of 600 eV or four k-points moved r²SCAN's shifts by at most 0.01 eV, or 2% of their mean size. Between gases, such shifts were within about 5% of those of PySCF with all electrons, though each metal had only two or three gases. No larger cell was tried, and no second code has repeated a film.", "lab_check": "Against hydroxyls' measured O 1s shifts in eight crystalline hydroxides and oxyhydroxides, r²SCAN's were 14% (0.16 eV) off on average, mostly too small, which passes our bar of 25%. LAK's and HSE06's were 12% off. In amorphous InGaZnO₄, ZnGa₂O₄ and ZnAl₂O₄, seven separations of O 1s from a metal's line, less the same in that metal's own oxide, were 92% (0.23 eV) off in r²SCAN, which misses that bar, though the sources themselves scatter by 0.1 to 0.3 eV. The shifts of metal–metal bonds in GaSe and InSe had the right sign and were 33% too small, but are too few for a test. No shift at a vacancy or a hydride was checked.", "series": "XPS shifts: single H atoms in oxygen vacancies in amorphous In–Ga–Zn oxide (In:Ga:Zn = 3:1:1)", "cell": {"name": "cell 3, site 136", "atoms_with_no_defect": "In42 Ga14 Zn14 O98", "side_Å": 13.0, "film's_density_g/cm³": 6.27}, "charge": "+1", "hydrogen_is": "H on metal", "metals_about_the_vacant_site_in_the_perfect_film": "In3Ga", "atoms_within_4_Å_of_the_defect_or_described_below,_by_their_numbers_in_this_cell,_xyz_in_Å": "the vacant site: 0.10 0.34 -0.05; H 167: 0.00 0.00 0.00; Ga 50: 0.80 -0.22 1.45; In 37: -0.47 -1.48 -1.35; O 124: 2.46 -0.11 0.54; In 39: -0.56 2.83 0.11; O 74: -0.96 -0.33 2.44; In 10: 2.40 0.68 -1.36; O 129: 1.53 2.64 -0.22; O 135: -2.37 -1.60 -0.16; O 140: 1.69 -1.29 -1.92; O 86: -2.34 1.69 0.65; O 73: -1.61 0.05 -2.41; O 78: 1.24 1.37 2.42; O 90: -0.21 -3.12 -0.09; In 21: -2.83 -0.27 1.39; O 127: 1.23 -1.81 2.35; O 159: 1.34 1.66 -2.79; O 148: -1.33 2.72 -1.81; Zn 61: 2.64 2.44 1.41; In 12: -3.03 1.46 -1.51; In 25: -0.53 1.41 -3.62; Zn 56: -0.47 1.27 3.61", "atoms": [{"line": "O 1s of atom 124", "is": "the most changed O within 4 Å", "neighbours_(and_how_many_O_each_metal_has)": "Ga at 1.86 Å (5 O), Ga at 1.90 Å (4 O), In at 2.05 Å (5 O)", "from_the_defect_Å": 2.48, "in_the_perfect_film": "Ga at 1.83 Å (4 O), Ga at 2.06 Å (5 O), In at 2.07 Å (5 O)", "moved_from_there_Å": 0.41, "initial-state_shift_in_r²SCAN_eV": -0.22, "of_which_the_change_from_the_perfect_film_eV": -0.44, "shift_with_the_hole_eV": {"r²SCAN": -0.03, "LAK": -0.04, "HSE06": -0.03}}, {"line": "Ga 2p of atom 50", "is": "the nearest metal to an H on metal", "neighbours": "O at 1.87, 1.90, 1.92 and 2.02 Å; H at 1.67 Å; nearest metal Zn at 2.92 Å", "from_the_defect_Å": 1.68, "in_the_perfect_film": "O at 1.85, 1.87, 1.89, 2.05 and 2.06 Å; nearest metal Zn at 2.90 Å", "moved_from_there_Å": 0.22, "initial-state_shift_in_r²SCAN_eV": 0.12, "of_which_the_change_from_the_perfect_film_eV": 0.06, "shift_with_the_hole_eV": {"r²SCAN": -0.06, "LAK": -0.06, "HSE06": -0.07}}], "other_atoms_within_4_Å": {"columns": "the atom (and its neighbours), its distance from the defect in Å, its initial-state shift in r²SCAN, and the change in that from the perfect film, in eV", "rows": ["In 37 (5 O and 1 H, was 6 O) 2.06 -0.10 0.17", "In 39 (4 O, was 5 O) 2.58 0.76 0.26", "O 74 (In2GaZn) 2.64 0.19 0.01", "In 10 (5 O) 2.67 0.49 0.24", "O 129 (In3Zn) 2.72 0.43 0.23", "O 135 (In4) 2.86 -0.18 -0.15", "O 140 (In2Ga) 2.86 -0.20 -0.12", "O 86 (In4) 2.88 0.48 0.09", "O 73 (In3Zn) 2.90 0.11 0.10", "O 78 (InGaZn2) 2.91 0.02 0.03", "O 90 (In3) 3.13 -0.48 -0.04", "In 21 (5 O) 3.17 0.13 -0.02", "O 127 (InGa2) 3.21 0.09 -0.10", "O 159 (In3, was In4) 3.29 -0.21 -0.19", "O 148 (In3Zn) 3.29 -0.23 0.09", "Zn 61 (4 O) 3.60 0.07 0.19", "In 12 (6 O) 3.64 -0.06 -0.03", "In 25 (5 O, was 6 O) 3.78 0.04 -0.18", "Zn 56 (4 O) 3.82 0.04 -0.09"]}, "initial-state_shifts_in_r²SCAN_of_the_cell's_97_O": {"mean_change_from_the_perfect_film_of_the_12_within_4_Å_eV": -0.04, "greatest_eV": {"here": 0.87, "at_the_same_sites_in_the_perfect_film": 0.93}, "number_over_+0.8_eV": {"here": 2, "at_the_same_sites_in_the_perfect_film": 3}}, "rough_addition_to_the_shifts_beside_the_defect_if_it_were_alone,_with_no_background_or_free_carriers,_as_a_point_charge_in_the_film's_calculated_static_permittivity_eV": 0.18, "mean_seconds_for_one_hole_on_16_vCPUs,_with_the_last_two_starting_from_r²SCAN's_orbitals": {"the start in PBEsol": 217, "r²SCAN": 332, "LAK": 428, "HSE06": 2315}, "run_times": ["r²SCAN ground state, with core levels and field gradients, in VASP, 2 runs (168 atoms): 531 to 861 s each on 16 vCPUs (AMD EPYC, Intel Xeon).", "single points with a core hole in r²SCAN, then LAK, then HSE06, in VASP, 2 runs (168 atoms): 2,904 to 3,686 s each on 16 vCPUs (Intel Xeon).", "LAK ground state, with core levels and field gradients, in VASP (168 atoms): 864 s on 16 vCPUs (Intel Xeon).", "HSE06 ground state, with core levels and field gradients, in VASP (168 atoms): 2,549 s on 16 vCPUs (Intel Xeon)."]}